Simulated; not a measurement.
{"material": "Fe₃Ga with Pt on 7 of 15 Fe sites", "family": "alloyed compounds of solder joints and wire bonds", "design": {"compound": "Fe3Ga", "pad_additive": "Pt", "pad_percent": 50, "solder_additive": "none", "solder_percent": 20}, "formula": "Fe8Pt7Ga5", "started_from": "a measured structure of the plain compound (Metallurgical Transactions A: Physical Metallurgy and Materials Science 15, 173, 1984; Crystallography Open Database 1525358)", "space_group_of_that_start": "Pm-3m", "method": "r²SCAN, at 0 K, with the cell and atoms relaxed and without spin–orbit coupling", "check_against_measurements": {"summary": "For plain compounds the change of volume passed its check against diffraction, where differences between two missed by 1.6 percentage points (root mean square, 106 crystals), or 2.1 for those of Fe and Co (19). So did an additive's effect on it in alloys without Fe or Co, missing by 0.8 in 10 series. The heat was compared with calorimetry on 52 crystals, and on 11 additions, whose effects it missed by 3.7 kJ for each mole of atoms, against a bar of 2.5, and the energy above rivals is unchecked.", "properties": {"change of volume": {"bar": "missed, with an error in an additive's effect of 1.01 percentage points in alloys with Fe or Co, the only ones that missed, against a bar of 1 and 1.7 for predicting no change", "least_change_taken_as_resolved": "2.2 percentage points"}, "heat of reaction": {"bar": "missed, with an error in a change of 11 kJ for each mole of atoms, against a bar of 8 and 27 for predicting no change", "least_change_taken_as_resolved": "11.1 kJ/mol of atoms"}}}, "warnings": "The compound is in the lowest of the ordered structures that were tried, which isn't always the one that is known, and it may form only when hot or under pressure. Most measured compounds of Cu, Ni, Fe and Co give out more heat than is calculated, so a positive heat needn't mean that one doesn't form. The rivals are the elements and a list of binary compounds, calculated in the same way, with no solid solutions or ternary compounds. Phonons aren't tested.", "volume_change_on_forming_from_the_solid_elements_percent": -7.17, "heat_of_formation_kJ_per_mole_of_atoms": -33.21, "energy_above_its_rivals_kJ_per_mole_of_atoms": 5.97, "rivals_lowest_mixture_by_shares_of_the_atoms": {"Fe": 0.3, "FePt": 0.2, "PtGa": 0.5}, "largest_move_of_an_atom_on_relaxing_angstrom": 0.17, "largest_strain_of_the_cells_shape_percent": 3.2, "passes_the_test_of_stability": false, "test_of_stability": "On relaxing, no atom moves by over 0.6 Å and the cell's shape strains by at most 12%. The crystal also lies at most 5 kJ for each mole of atoms above its rivals, or, if the compound without additives already lies above its own rivals, at most 5 kJ more than that.", "volume_cubic_angstrom_per_atom": 13.791, "density_g_per_cm3": 13.01, "structure_before_relaxing": {"cell_angstrom": [[5.2748, 0.0, 0.0], [0.0, 6.4602, 0.0], [-2.6374, -2.1534, 7.6135]], "symbols": ["Fe", "Fe", "Fe", "Ga", "Fe", "Pt", "Pt", "Ga", "Fe", "Pt", "Fe", "Ga", "Pt", "Pt", "Pt", "Ga", "Fe", "Pt", "Fe", "Ga"], "fractional_positions": [[0.1, 0.9, 0.7], [0.2, 0.3, 0.9], [0.5, 0.0, 0.0], [0.0, 0.0, 0.0], [0.5, 0.5, 0.5], [0.6, 0.9, 0.7], [0.9, 0.6, 0.8], [0.4, 0.6, 0.8], [0.3, 0.7, 0.1], [0.4, 0.1, 0.3], [0.7, 0.8, 0.4], [0.2, 0.8, 0.4], [0.9, 0.1, 0.3], [-0.0, 0.5, 0.5], [0.3, 0.2, 0.6], [0.8, 0.2, 0.6], [0.7, 0.3, 0.9], [0.8, 0.7, 0.1], [0.1, 0.4, 0.2], [0.6, 0.4, 0.2]]}, "structure_after_relaxing": {"cell_angstrom": [[5.4148, -0.1318, -0.0955], [-0.1618, 6.5783, -0.0019], [-2.7917, -2.1289, 7.799]], "symbols": ["Fe", "Fe", "Fe", "Ga", "Fe", "Pt", "Pt", "Ga", "Fe", "Pt", "Fe", "Ga", "Pt", "Pt", "Pt", "Ga", "Fe", "Pt", "Fe", "Ga"], "fractional_positions": [[0.10213, 0.91071, 0.70656], [0.19739, 0.29383, 0.90763], [0.47933, 0.00188, -0.00328], [-0.00706, -0.00911, 0.0026], [0.49924, 0.51017, 0.48957], [0.60321, 0.90174, 0.70038], [0.91102, 0.59067, 0.79922], [0.40164, 0.60542, 0.79939], [0.29756, 0.68453, 0.10384], [0.4014, 0.09861, 0.29879], [0.68503, 0.78973, 0.39131], [0.19723, 0.81224, 0.39728], [0.89619, 0.09752, 0.29252], [0.00739, 0.52017, 0.49265], [0.31294, 0.21836, 0.61967], [0.80306, 0.20477, 0.59554], [0.71079, 0.29161, 0.91285], [0.78186, 0.68111, 0.09333], [0.11659, 0.40461, 0.2004], [0.60305, 0.39144, 0.19977]]}, "additives_sites": "One ordered arrangement, the lowest that the learned potential PET-MAD found on relaxing candidates. It also gave the starting volume.", "moments_from_a_parallel_start_bohr_magnetons": [3.02, 2.82, 2.89, -0.09, 3.0, 0.13, 0.14, -0.07, 2.92, 0.07, 2.93, -0.07, 0.07, 0.12, 0.13, -0.07, 2.98, 0.12, 2.87, -0.1], "unused_percentage": "Where the design's additive is \"none\", nothing is added, and the percentage beside it has no effect.", "run_times": ["search of arrangements with the learned potential PET-MAD (20 atoms): 195 s on 16 vCPUs (AMD EPYC).", "r²SCAN relaxation of the cell, 2 runs (20 atoms): 1,788 to 4,989 s each on 16 vCPUs (AMD EPYC, Intel Xeon).", "r²SCAN relaxation of the cell, 2 runs (20 atoms): 1,053 to 1,093 s each on 60 vCPUs (AMD EPYC)."]}